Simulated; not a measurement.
{"series": "CH2CHCCH2O* → CHCHCCH2O* + H*, on the clean faces of conductors", "what_changes": "the face", "about": "These values are gathered from the members' own records, and the series may have further members that aren't given here. A pair of members is compared in the methods that have both. The methods disagree on it if two put it in opposite orders, each by more than any stated margin, and it's otherwise too close to tell if one is within that margin. Signs are counted likewise. A percentage is null where the mean size is within the margin. Agreement between methods doesn't show that they're right.", "quantities": [{"quantity": "the reaction's energy, in eV", "methods_and_checks": ["Plane-wave PAW DFT. rev-vdW-DF2 made the structures and vibrations, from starts that learned potentials proposed, and r²SCAN+rVV10, optB88-vdW and RPBE are single points on those structures. optB88-vdW is close kin to rev-vdW-DF2, so their agreement shows little, and RPBE has no dispersion, so it binds large fragments too weakly. A star marks what is adsorbed. Each fragment is alone in its cell on a clean face, where a film that grows is crowded and rough. Energies are electronic, with no zero-point energy unless they say so. Against 9 binding energies of H, O and small molecules on Ru, Rh and Ir, derived from measurements, the mean absolute error was 0.33 eV (29% of the mean size) in rev-vdW-DF2, 0.49 (43%) in r²SCAN+rVV10, 0.33 (29%) in optB88-vdW and 0.29 (25%) in RPBE. In rev-vdW-DF2, all of them were too strong. RPBE's error is mostly that of NH₃ and two alkanes, which it binds too weakly or not at all. In rev-vdW-DF2, 7 differences between them of over 0.2 eV (0.61 on average) were 25% off, and 100% had the right sign. So rev-vdW-DF2 missed our pass mark (0.2 eV and 25%, with differences under 50% off and 85% right in sign). Trends between faces are barely tested. No measured case had a halogen, a precursor or a large ligand, or was on Mo or a compound."], "members": [{"member": "Ru(10-11)", "rev-vdW-DF2": -0.25, "r²SCAN+rVV10": -0.28, "optB88-vdW": -0.22, "RPBE": -0.21}, {"member": "Ru(10-15)", "rev-vdW-DF2": -0.39, "r²SCAN+rVV10": -0.44, "optB88-vdW": -0.35, "RPBE": -0.28}], "agreement": {"margin": 0.05, "all methods but RPBE": {"on_each_member's_sign": {"agree": 2, "disagree": 0}, "on_each_pair's_order": {"agree": 1, "disagree": 0}}, "all methods": {"on_each_member's_sign": {"agree": 2, "disagree": 0}, "on_each_pair's_order": {"agree": 1, "disagree": 0}}, "r²SCAN+rVV10 against rev-vdW-DF2": {"on_each_member's_sign": {"agree": 2, "disagree": 0}, "on_each_pair's_order": {"agree": 1, "disagree": 0}, "mean_difference": -0.04, "mean_absolute_difference_as_percent_of_the_mean_size": 12.5, "mean_absolute_difference_in_changes_between_members_as_percent_of_their_mean_size": 14.3}, "optB88-vdW against rev-vdW-DF2": {"on_each_member's_sign": {"agree": 2, "disagree": 0}, "on_each_pair's_order": {"agree": 1, "disagree": 0}, "mean_difference": 0.035, "mean_absolute_difference_as_percent_of_the_mean_size": 10.9, "mean_absolute_difference_in_changes_between_members_as_percent_of_their_mean_size": 7.1}, "RPBE against rev-vdW-DF2": {"on_each_member's_sign": {"agree": 2, "disagree": 0}, "on_each_pair's_order": {"agree": 1, "disagree": 0}, "mean_difference": 0.075, "mean_absolute_difference_as_percent_of_the_mean_size": 23.4, "mean_absolute_difference_in_changes_between_members_as_percent_of_their_mean_size": 50.0}}}, {"quantity": "the barrier, as the rise from the reactants to the highest of them, the top and the products, in eV", "methods_and_checks": ["Plane-wave PAW DFT. rev-vdW-DF2 made the structures and vibrations, from starts that learned potentials proposed, and r²SCAN+rVV10, optB88-vdW and RPBE are single points on those structures. optB88-vdW is close kin to rev-vdW-DF2, so their agreement shows little, and RPBE has no dispersion, so it binds large fragments too weakly. A star marks what is adsorbed. Each fragment is alone in its cell on a clean face, where a film that grows is crowded and rough. Energies are electronic, with no zero-point energy unless they say so. Against 15 barriers of small molecules on Ru, Rh, Ir and NiAl, derived from measurements (three are those of functionals that match molecular beams, one of them RPBE), the mean absolute error was 0.41 eV (46% of the mean size) in rev-vdW-DF2, 0.50 (55%) in r²SCAN+rVV10, 0.35 (39%) in optB88-vdW and 0.16 (18%) in RPBE. On average rev-vdW-DF2 put the 7 from the gas 0.56 eV (77%) too low, the 5 splittings on the surface 0.29 eV (31%) too low and the 3 recombinations 0.28 eV (22%) too high. In rev-vdW-DF2, 29 differences between them of over 0.2 eV (0.87 on average) were 58% off, and 86% had the right sign. So rev-vdW-DF2 missed our pass mark (0.2 eV and 25%, with differences under 50% off and 85% right in sign). RPBE met it. Trends between faces are barely tested. No measured case had a halogen, a precursor or a large ligand, or was on Mo or a silicide."], "members": [{"member": "Ru(10-11)", "rev-vdW-DF2": 0.27, "r²SCAN+rVV10": 0.28, "optB88-vdW": 0.31, "RPBE": 0.31}, {"member": "Ru(10-15)", "rev-vdW-DF2": 0.24, "r²SCAN+rVV10": 0.24, "optB88-vdW": 0.35, "RPBE": 0.41}], "agreement": {"margin": 0.05, "all methods but RPBE": {"on_each_member's_sign": {"agree": 2, "disagree": 0}, "on_each_pair's_order": {"agree": 0, "disagree": 0, "too_close_to_tell": 1}}, "all methods": {"on_each_member's_sign": {"agree": 2, "disagree": 0}, "on_each_pair's_order": {"agree": 0, "disagree": 0, "too_close_to_tell": 1}}, "r²SCAN+rVV10 against rev-vdW-DF2": {"on_each_member's_sign": {"agree": 2, "disagree": 0}, "on_each_pair's_order": {"agree": 0, "disagree": 0, "too_close_to_tell": 1}, "mean_difference": 0.005, "mean_absolute_difference_as_percent_of_the_mean_size": 2.0, "mean_absolute_difference_in_changes_between_members_as_percent_of_their_mean_size": null}, "optB88-vdW against rev-vdW-DF2": {"on_each_member's_sign": {"agree": 2, "disagree": 0}, "on_each_pair's_order": {"agree": 0, "disagree": 0, "too_close_to_tell": 1}, "mean_difference": 0.075, "mean_absolute_difference_as_percent_of_the_mean_size": 29.4, "mean_absolute_difference_in_changes_between_members_as_percent_of_their_mean_size": null}, "RPBE against rev-vdW-DF2": {"on_each_member's_sign": {"agree": 2, "disagree": 0}, "on_each_pair's_order": {"agree": 0, "disagree": 0, "too_close_to_tell": 1}, "mean_difference": 0.105, "mean_absolute_difference_as_percent_of_the_mean_size": 41.2, "mean_absolute_difference_in_changes_between_members_as_percent_of_their_mean_size": null}}}]}